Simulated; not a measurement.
{"formula": "NaAgVBr6", "space_group": "C2", "property": "refractive index and optical absorption", "method": {"name": "r²SCAN+U+rVV10 by independent particles, moved to HSE06's gap, without excitons, local fields, phonons or spin–orbit coupling", "program": "dft", "known_error": "We have no test on magnets, and in our tests on 54 other crystals with direct gaps over 1.2 eV, it missed the refractive index measured below the gap by 3% on average."}, "notes": ["HSE06 can hold up moments and open a false gap in a compound that is really a metal, as many with one d electron or a mixed valence are.", "The onsets share the error of HSE06's gap. In our tests on 44 magnetic insulators of 3d metals, HSE06 missed the measured gap, mostly an edge of absorption, by 0.7 eV on average, and was usually too wide.", "Coordinates of k are in the reciprocal axes of the conventional cell.", "The remaining notes are on the crystal's structure and ground state.", "In our tests on five chlorides and bromides, the gap in r²SCAN with a U was up to 1.5 eV too narrow.", "r²SCAN+U+rVV10 can choose the wrong magnetic order, or give one to a crystal that really has none.", "With a U, an order of the d orbitals can distort a crystal far more than it really does."], "caution": "Some of these results are doubtful; see the notes after them.", "values": {"refractive_index_at_long_wavelengths": 2.38, "electronic_permittivity": 5.66, "refractive_index_at_589_nm": 2.27, "refractive_index_at_589_nm_by_polarisation": {"at 33° from a": 1.77, "along b": 2.32, "at 36° from c": 2.7}, "birefringence_at_long_wavelengths": 0.533, "birefringence_at_589_nm": 0.93, "abbe_number": null, "onset_of_direct_absorption_at_1_per_μm_eV": 1.08, "onset_above_band_gap_eV": 0.26, "onset_of_direct_absorption_at_10_per_μm_eV": 1.58, "direct_absorption_at_589_nm_per_μm": 14, "efficiency_of_an_ideal_solar_cell_0.5_μm_thick_by_direct_absorption_percent": 22.1}, "structure": {"cell": {"a": 7.034, "b": 11.321, "c": 6.301, "beta": 93.75}, "sites": [["Na", "2a", 0, 0, 0], ["Ag", "2b", 0, 0.676, 0.5], ["V", "2b", 0, 0.3313, 0.5], ["Br", "4c", 0.1375, 0.5013, 0.7403], ["Br", "4c", 0.1564, 0.1896, 0.7494], ["Br", "4c", 0.1987, 0.8359, 0.7176]], "relaxed_in": "r²SCAN+U+rVV10 (U = 1 eV on V)", "starting_structure": "a calculated one from the Alexandria database"}, "ground_state": {"method": "r²SCAN+U+rVV10", "program": "dft", "energy_above_hull_meV_per_atom": 44, "magnetic_order": "ferrimagnetic"}, "notes_on_the_results": {"notes": ["Every transition is moved up by 0.71 eV, which makes the least direct gap 1.03 eV, as in HSE06. The band gap in HSE06 is 0.82 eV, and without phonons nothing is absorbed between the two.", "The transition across r²SCAN+U+rVV10's least direct gap, at a point near k = (0, 0.73, 0.5), is weak: its Kane energy 2|p|²/m is 0.02 eV, as a mean over polarisations. No transition at that point up to 3.0 eV higher has a mean Kane energy of 1 eV.", "The polarisations' onsets lie close together: their spread, from where one reaches 1 per μm to where all do, is 0.06 eV.", "Up to 8 eV, the mean ε₂, smoothed by 0.1 eV, has peaks of 2.9 at 1.6 eV, 4.0 at 2.4 eV, 2.6 at 5.2 eV and 2.4 at 6.6 eV.", "Light of 589 nm lies above the direct gap, so the index there is the real part of a complex one, which we haven't tested and which can change fast with the wavelength. The mean index doesn't rise from 656 nm to 486, where it is 2.51 and 1.97, so it has no Abbe number.", "Sunlight (AM1.5G) offers 53.2 mA/cm² above the band gap of 0.82 eV, of which a film 500 nm thick on a mirror, with no reflection at its front, absorbs 45.1 by direct transitions. With only the radiative loss of a perfect absorber with that gap, a film's efficiency would be 22.1%. That is as uncertain as the absorption near the edge.", "The shift exceeds the gap that it corrects, so the strength of the absorption near the edge is uncertain. Where that absorption is strong, the index is uncertain too, even at long wavelengths. In a magnet one shift for all transitions is crude, and those within an ion's own shell, which colour many such crystals, are missing.", "The remaining notes are on the crystal's structure and ground state.", "The crystal's relaxation began in space group P312 with 9 atoms in the primitive cell, and didn't keep that symmetry."]}, "run_times": {"this_property": ["HSE06 single point with band energies, 2 runs (9 atoms, 36 k-points, bands at 10 k-points, spin-polarised): 52 s to 2.9 min each on 16 vCPUs (Intel Xeon).", "PBEsol+U single point, 2 runs (9 atoms, 12 k-points, spin-polarised): 9 to 20 s each on 4 vCPUs (Intel Xeon).", "PBEsol+U search for the lowest filling of the orbitals (9 atoms, 12 k-points, spin-polarised, light settings): 31 s on 4 vCPUs (Intel Xeon).", "r²SCAN+U+rVV10 single point with independent-particle optics (9 atoms, 160 k-points, 80-point k-mesh for the optics, 92 bands, k·p interpolation between the k-points, spin-polarised): 67 s on 16 vCPUs (Intel Xeon).", "r²SCAN+U+rVV10 single point with independent-particle optics (9 atoms, 160 k-points, 1 k-point for the optics, 18 empty bands, spin-polarised): 87 s on 16 vCPUs (Intel Xeon).", "Together these used 1.8 vCPU-hours."]}}